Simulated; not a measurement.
{"formula": "CuIn3P2S2", "space_group": "P-4m2", "property": "electric field gradients and quadrupole couplings", "method": {"name": "r²SCAN", "program": "dft", "known_error": "In our tests on 74 crystals, 83 quadrupole couplings of various elements lay typically 10% from the measured ones, and within 25% four times in five, though small ones can be far off."}, "notes": ["The gradients are for atoms at rest. Vzz is the tensor's principal value of largest size. A coupling is the size of eQVzz/h, for the isotope's tabulated quadrupole moment Q (Stone, IAEA, INDC(NDS)-0833, 2021). A site's number counts its element's sites in the structure's order.", "Spin–orbit coupling is left out, which can move the gradients at and beside In. In our tests it moved some heavy elements' by next to nothing, and Bi's in Bi₂Se₃ by over half.", "The remaining notes are on the crystal's structure and ground state.", "r²SCAN puts Cu's and Ag's filled d levels too high, so such a compound's gap is typically 0.6 to 1.1 eV too narrow, and can close."], "caution": "Some of these results are doubtful; see the notes after them.", "structure": {"cell": {"a": 4.083, "c": 11.26}, "sites": [["Cu", "1a", 0, 0, 0], ["In", "1d", 0, 0, 0.5], ["In", "2f", 0.5, 0.5, 0.2326], ["P", "2g", 0, 0.5, 0.3659], ["S", "2g", 0, 0.5, 0.898]], "relaxed_in": "r²SCAN", "starting_structure": "a calculated one, made by putting other elements into a structure from the Materials Project or the Crystallography Open Database and relaxing it with the learned potential PET-OMat"}, "values": {"sites": {"Cu": {"Vzz_1e21_V_per_m2": 0.9, "asymmetry": 0.0, "Vzz_axis": "along c", "isotope": "63Cu", "quadrupole_coupling_size_MHz": 4.8, "highest_NQR_line_MHz": 2.4}, "In1": {"Vzz_1e21_V_per_m2": -1.71, "asymmetry": 0.0, "isotope": "115In", "quadrupole_coupling_size_MHz": 32.0, "highest_NQR_line_MHz": 5.33}, "In2": {"Vzz_1e21_V_per_m2": -4.46, "asymmetry": 0.58, "isotope": "115In", "quadrupole_coupling_size_MHz": 83.2, "highest_NQR_line_MHz": 13.5}, "P": {"Vzz_1e21_V_per_m2": 0.83, "asymmetry": 0.33}, "S": {"Vzz_1e21_V_per_m2": 6.16, "asymmetry": 0.9, "isotope": "33S", "quadrupole_coupling_size_MHz": 10.3, "highest_NQR_line_MHz": 5.83}}}, "ground_state": {"method": "r²SCAN", "program": "dft", "energy_above_hull_meV_per_atom": 15, "magnetic_order": "none"}, "notes_on_the_results": {"notes": ["By Löwdin's projections, Cu's d orbitals hold 9.82 electrons, and dxy + dx²−y² − (dxz + dyz)/2 − dz² is −0.03, with z along the axis of Vzz. These counts move charge from anions to cations, so they compare only between sites with like neighbours, and to about 0.03 electron. A positive imbalance makes Vzz more positive, but uneven p orbitals, which aren't counted, often outweigh it.", "Where the asymmetry is near 1, Vzz's sign and axis say little."]}, "run_times": {"this_property": ["r²SCAN single point with electric field gradients (8 atoms, 196 k-points): 7 s on 4 vCPUs (AMD EPYC).", "r²SCAN single point (8 atoms, 196 k-points): 16 s on 4 vCPUs (AMD EPYC).", "Together these used 92 vCPU-seconds."]}}